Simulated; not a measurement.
{"formula": "Hf3MnCo2", "space_group": "P4/mmm", "property": "magnetocrystalline anisotropy and orbital moments", "method": {"name": "r²SCAN with spin–orbit coupling, in the projected form, by second variation, summed by tetrahedra", "program": "dft", "known_error": "On 20 ferromagnetic metals in our tests, given their measured structures and orders, it had the measured easy direction for 16 and the anisotropy constant within a factor of two for 10, but another order can reverse its sign. r²SCAN has no unique form for spins that can tilt. On 60 random magnets with small cells, in the DFT code but with smearing, older PAW data and coarser k-meshes, the spin–orbit part in its multicollinear form, which we trust less, differed from the projected form's by a median of 21%, and had the other sign for 6. In the projected form, second variation came within 10% of self-consistent runs for 56 of the 58 of those that had both."}, "notes": ["With so heavy an element, second variation can be a third off a self-consistent result.", "The anisotropy is for 0 K, and includes the dipolar energy. We haven't tested the orbital moments against measurements.", "An element's sites are numbered as they come in the structure.", "The remaining notes are on the crystal's structure and ground state.", "r²SCAN puts the magnetic metals Cr, Fe and Co too low in energy beside many of their compounds, so one that has been made can seem unstable, most of all where that element is among its competing phases.", "r²SCAN can give a metal moments that are too large, or that the real one lacks, and can choose the wrong order."], "caution": "Some of these results are doubtful; see the notes after them.", "values": {"anisotropy_constant_MJ_per_m3": 0.24, "anisotropy_energy_meV_per_magnetic_atom": 0.072, "easy_axis": "c", "direction_is_clear_of_the_k_point_error": false, "spin_magnetisation_T": 0.16, "orbital_moments_μB": {"spins along c": {"Hf1": -0.02, "Hf2": -0.004, "Mn": 0.007, "Co": 0.059}, "spins along a": {"Hf1": -0.019, "Hf2": -0.005, "Mn": 0.001, "Co": 0.059}}}, "structure": {"cell": {"a": 3.151, "c": 9.498}, "sites": [["Hf", "1a", 0, 0, 0], ["Hf", "2g", 0, 0, 0.3378], ["Mn", "1d", 0.5, 0.5, 0.5], ["Co", "2h", 0.5, 0.5, 0.1652]], "relaxed_in": "r²SCAN", "starting_structure": "a calculated one from the Alexandria database"}, "ground_state": {"method": "r²SCAN", "program": "dft", "energy_above_hull_meV_per_atom": 47, "magnetic_order": "ferrimagnetic"}, "notes_on_the_results": {"notes": ["Spin–orbit coupling is added to the collinear state by second variation. In r²SCAN the spin moments within atomic spheres are Hf1 −0.21, Hf2 −0.05, Mn −0.39, Co 1.33 μB. The magnetic atoms are taken to be those of Co.", "The easy axis comes out as c. Spins at right angles to it, along a, cost 0.072 meV per magnetic atom more, so K = 0.245 MJ/m³, to within about 0.314 from the k-points and how they are summed. K is too near its error, so which direction is easier isn't settled.", "In meV per magnetic atom, the energy along a less that along c is made of +0.086 from spin–orbit coupling in second variation with smearing, −0.008 from removing the smearing and −0.007 from the dipolar fields between the atoms (without a sample's shape). Half the change in each element's spin–orbit energy is Hf +0.106, Mn −0.002, Co +0.014. That splits what two elements cause together equally between them, and would add up to the first part if second order were exact. Here the shares add up to +0.118, which is far from it, so they are at best a rough guide to which element causes the anisotropy.", "Orbital moments are means over a site's atoms, projected on orthogonalised (Löwdin) atomic orbitals, in second variation, and positive where parallel to the atom's spin.", "The anisotropy field 2|K|/M would be 3.84 T and the hardness 3.47, but no field, magnetic hardness or energy product is given as a value, since K's sign isn't settled.", "The dipolar part is summed over the spin density of the run without spin–orbit coupling. It leaves out each atom's field on itself, taking an atom to be all the points that lie nearest to it. With touching spheres as the atoms, it would be −0.006 meV per magnetic atom, in place of −0.007.", "In its projected form, r²SCAN sees the spin density only along the direction that is being tested, so a tilt of the spins away from that direction has no exchange field.", "The finest k-mesh has 11,664 points. The directions' energies are summed on it by tetrahedra, which have no smearing but converge more slowly with the k-mesh. The density, the spin and orbital moments and the elements' shares have a Gaussian smearing of 0.1 eV. The PAW data and the cutoff, of 561 eV, are the defaults of the DFT code."]}, "run_times": {"this_property": ["r²SCAN single point (6 atoms, 432 k-points, spin-polarised): 24 s on 4 vCPUs (Intel Xeon).", "NumPy and SciPy, dipolar sum over the spin density: 3 s on 4 vCPUs (Intel Xeon).", "r²SCAN single point with force-theorem magnetic anisotropy, continued from the converged state, 2 runs (6 atoms, 432 k-points, spin-polarised): 2.7 min (3,456-point k-mesh for the non-self-consistent bands) and 5.3 min (11,664-point k-mesh for the non-self-consistent bands) on 4 vCPUs (Intel Xeon).", "Together these used 34 vCPU-minutes."]}}